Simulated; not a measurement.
{"formula": "LiTlGeF6", "space_group": "P312", "property": "Bader charges", "method": {"name": "r²SCAN, with Bader's analysis of the density", "program": "our DFT code", "known_error": "In our tests on over 100 crystals, our DFT code's and VASP's mean charges of an element differed by 0.01 e in the median, and by about 0.3 e at most, in perchlorates, where our DFT code's match a calculation with all the electrons."}, "notes": ["A Bader charge is not an oxidation state: in a salt it's usually smaller, and in an alloy it also counts how the atoms share the space.", "Our own script averages the atoms' charges, and gives any maximum of the density on a bond between two like atoms of a non-metal or metalloid to those atoms.", "The values leave out spin–orbit coupling.", "The remaining notes are on the crystal's structure and ground state.", "Without spin–orbit coupling, the gap in r²SCAN of a halide of Tl or Pb is typically about 10% too narrow.", "With spin–orbit coupling a gap in r²SCAN is usually too narrow, so it needn't be nearer the real one than the gap without."], "structure": {"cell": {"a": 5.125, "c": 6.082}, "sites": [["Li", "1a", 0, 0, 0], ["Tl", "1d", "1/3", "2/3", 0.5], ["Ge", "1e", "2/3", "1/3", 0], ["F", "6l", 0.3654, 0.0576, 0.8302]], "relaxed_in": "r²SCAN", "starting_structure": "a calculated one from the Alexandria database"}, "values": {"mean_charges_e": {"Li": 0.92, "Tl": 0.94, "Ge": 2.79, "F": -0.77}, "mean_basin_volumes_Å3": {"Li": 3.0, "Tl": 31.9, "Ge": 5.5, "F": 15.3}}, "ground_state": {"method": "r²SCAN", "program": "our DFT code", "energy_above_hull_meV_per_atom": 17, "magnetic_order": "none"}, "notes_on_the_results": {"notes": ["The basins leave out 4% of the cell, where the density is under 0.001 electrons per bohr³."]}, "run_times": {"this_property": ["Our DFT code, r²SCAN single point with Bader charges (9 atoms, 294 k-points): 17 s on 4 vCPUs (Intel Xeon)."]}}